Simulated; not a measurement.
{"step": "Ru(cymene)(chd)* → Ru(cyclo[C(C(CH3)2)CHCHC(CH3)CHCH])(chd)* + H*", "abbreviations": {"cymene": "p-cymene, C10H14", "chd": "1,3-cyclohexadiene, C6H8"}, "face": "Ru(0001)", "about": "Part of a network of reactions for the thermal atomic layer deposition of Ru on itself. The slab was cut from the crystal at rev-vdW-DF2's lattice (a = 2.711, c = 4.276 Å), and is 6.4 Å thick, with its lowest 50% of atoms held. In rev-vdW-DF2's tests of this slab with Cl, CO and an adatom, a finer k-mesh than the energies' moved an energy of adsorption by up to 0.01 eV (0.5%), a wider cell (where the site was the same) by 0.01 eV (0.6%), and more held layers by 0.07 eV (3.3%), where the percentages are of those energies' mean size.", "method": "Plane-wave PAW DFT in our DFT code. rev-vdW-DF2 made the structures and vibrations, from starts that learned potentials proposed, and r²SCAN+rVV10, optB88-vdW and RPBE are single points on those structures. optB88-vdW is close kin to rev-vdW-DF2, so their agreement shows little, and RPBE has no dispersion, so it binds large fragments too weakly. A star marks what is adsorbed. Each fragment is alone in its cell on a clean face, where a film that grows is crowded and rough. Energies are electronic, with no zero-point energy unless they say so. The slab is Ru100, with its lowest 50 atoms held, in a cell of 1.59 nm² by 27.5 Å, with a dipole correction. Its k-mesh is 2×2 shifted for structures and 3×3 shifted for energies, which are extrapolated from a Gaussian smearing of 0.2 eV. Each energy had a search for lower electronic states. rev-vdW-DF2's also tested for a magnet, and the other methods have spin only where it found one. Wavenumbers are with the slab held still, so by the reduced mass the stretch of a bond to one of its atoms is too low, by up to about half where that atom is much the lighter. Reactants and products are each at their lowest found, and apart, from runs that aren't among those timed here. For a metal complex that any cycle doses, a whole silane, H2, O2, O3 and N2O, that is only among the forms in which it lands from the gas. Free molecules and solids were relaxed in rev-vdW-DF2 too, in cells and meshes of their own, and each method has one cutoff for them and the slab. Atoms count as bonded within 1.22 times the sum of their covalent radii plus 0.1 Å, and hollows of different stacking aren't told apart.", "search": "The learned potential PET-MAD began 18 scans and 40 guesses with the bonds half made, and refined the lowest, which it also tried at 24 other places. Another learned potential climbed from 32 copies of the lowest tops. DFT tried 2 of the lowest paths, and a lower one may exist. Moves between sites and conformers are taken to be faster than the step. One calculator jumped between all these structures, which is the likely cause of any warning on its trajectory's energy.", "known_errors": ["Against 15 barriers of small molecules on Ru, Rh, Ir and NiAl, derived from measurements (three are those of functionals that match molecular beams, one of them RPBE), the mean absolute error was 0.41 eV (46% of the mean size) in rev-vdW-DF2, 0.50 (55%) in r²SCAN+rVV10, 0.35 (39%) in optB88-vdW and 0.16 (18%) in RPBE. On average rev-vdW-DF2 put the 7 from the gas 0.56 eV (77%) too low, the 5 splittings on the surface 0.29 eV (31%) too low and the 3 recombinations 0.28 eV (22%) too high. In rev-vdW-DF2, 29 differences between them of over 0.2 eV (0.87 on average) were 58% off, and 86% had the right sign. So rev-vdW-DF2 missed our pass mark (0.2 eV and 25%, with differences under 50% off and 85% right in sign). RPBE met it. Trends between faces are barely tested. No measured case had a halogen, a precursor or a large ligand, or was on Mo or a silicide.", "In all 26 whole reactions that were checked against tabulated enthalpies (of metal halides, carbonyls and RuO₄), all four methods put the way from the gaseous precursor to the film too far uphill, by a mean 1.6 to 1.9 eV a molecule (47% to 57% of the mean size). Their spread doesn't show this error, and how it's shared among the steps is unknown.", "A random 162 steps were searched again on PET-MAD alone, about three times as hard and from another seed. In rev-vdW-DF2 its top was over 0.1 eV lower (about 14% of a typical barrier) in 24, and that much higher in 11. Only 10 of the lower ones were converged saddles that lead to the products, and those were at most 0.5 eV lower.", "As a test of the program alone, VASP made r²SCAN+rVV10 single points on the same structures for 1099 steps of smaller fragments without spin. Its barriers differed from our DFT code's by a mean 0.004 eV (0.6% of their mean size), and by at most 0.03."], "outcome": "The top is a saddle that was converged on DFT's forces, with a negative curvature along its mode. DFT relaxations from its two sides gave the structures before and after it. Those could stop at 0.05 eV/Å, so either may be a shelf and no true minimum.", "top_above_the_reactants_eV": {"rev-vdW-DF2": 0.25, "r²SCAN+rVV10": 0.25, "optB88-vdW": 0.34, "RPBE": 0.44, "range": "0.19 eV, 59% of their mean size (0.09 eV without RPBE)"}, "top_above_the_free_molecule_eV": {"rev-vdW-DF2": -1.58, "r²SCAN+rVV10": -2.09, "optB88-vdW": -1.42, "RPBE": 1.48, "range": "3.57 eV, 217% of their mean size (0.67 eV without RPBE)", "signs": "differ, but only by RPBE's"}, "reaction_energy_eV": {"rev-vdW-DF2": -2.52, "r²SCAN+rVV10": -2.82, "optB88-vdW": -2.3, "RPBE": -1.23, "range": "1.59 eV, 72% of their mean size (0.52 eV without RPBE)", "signs": "agree"}, "rates": {"about": "By transition-state theory, at kT/h over the highest in free energy of the top and the two sides, with no tunnelling, diffusion or count of equivalent paths. Where two fragments meet, a constant is per site, and is to be multiplied by both coverages. The adsorbate's atoms vibrate harmonically on a rigid slab, with imaginary modes and those under 50 cm⁻¹ raised to that, which understates the entropy of what is loosely bound.", "°C": [200, 300, 400], "forward": {"rev-vdW-DF2_zero_point_change_to_the_top_eV": -0.13, "rev-vdW-DF2_prefactor_over_the_top_at_300_°C_per_s": "5.8e+12", "log10_rate_constant_per_s": {"rev-vdW-DF2": [11.4, 11.7, 11.9], "r²SCAN+rVV10": [11.4, 11.7, 11.9], "optB88-vdW": [10.5, 10.9, 11.3], "RPBE": [9.4, 10.0, 10.5], "range": [2.0, 1.7, 1.4], "range_without_RPBE": [0.9, 0.8, 0.6]}}, "backward": {"rev-vdW-DF2_zero_point_change_to_the_top_eV": 0.1, "rev-vdW-DF2_prefactor_over_the_top_at_300_°C_per_s": "2.9e+14", "log10_rate_constant_per_s": {"rev-vdW-DF2": [-16.3, -10.8, -7.0], "r²SCAN+rVV10": [-19.4, -13.4, -9.2], "optB88-vdW": [-14.8, -9.6, -6.0], "RPBE": [-4.5, -1.1, 1.3], "range": [14.9, 12.3, 10.5], "range_without_RPBE": [4.6, 3.8, 3.2]}}, "from_the_gas": {"about": "Of an ideal gas that is trapped at every collision, and then either leaves or takes this step, on 15 sites a nm².", "collisions_per_site_and_s_at_10_Pa": [4500.0, 4100.0, 3800.0], "log10_chance_per_collision": {"rev-vdW-DF2": [0.0, 0.0, 0.0], "r²SCAN+rVV10": [0.0, 0.0, 0.0], "optB88-vdW": [0.0, 0.0, 0.0], "RPBE": [-19.8, -17.2, -15.4], "range": [19.8, 17.2, 15.4], "range_without_RPBE": [0.0, 0.0, 0.0]}}}, "in_rev-vdW-DF2": {"apart": {"Ru(cymene)(chd)*": "C to 1 Ru (×3); H to 1 Ru", "Ru(cyclo[C(C(CH3)2)CHCHC(CH3)CHCH])(chd)*": "Ru to 4 Ru; C to 1 Ru (×8); C to 2 Ru; H to 1 Ru", "H*": "H to 3 Ru"}, "along_the_path": {"before": {"eV_against_the_top_on_the_structures_mesh": -0.26, "parting_C12–H13_Å": 1.15, "bonded": "C to 1 Ru (×3); H to 1 Ru"}, "top": {"eV_against_the_top_on_the_structures_mesh": 0.0, "parting_C12–H13_Å": 1.48, "bonded": "C to 1 Ru (×4); H to 1 Ru"}, "after": {"eV_against_the_top_on_the_structures_mesh": -0.59, "parting_C12–H13_Å": 2.37, "bonded": "C to 1 Ru (×4); H to 3 Ru"}}, "at_the_top": {"bonds_to_the_slab_Å": {"C6–Ru(s)": [2.28], "C9–Ru(s)": [2.23], "C12–Ru(s)": [2.42], "H13–Ru(s)": [1.68], "C22–Ru(s)": [2.23]}, "own_bonds_Å": {"Ru1–C6": 2.31, "C2–C6": 1.52, "Ru1–C7": 2.28, "C6–C7": 1.46, "Ru1–C9": 2.3, "C7–C9": 1.46, "Ru1–C11": 2.25, "C9–C11": 1.47, "C11–C12": 1.49, "C12–C14": 1.53, "C12–C18": 1.53, "Ru1–C22": 2.3, "C11–C22": 1.47, "Ru1–C24": 2.27, "C6–C24": 1.46, "C22–C24": 1.46, "Ru1–C26": 2.13, "Ru1–C28": 2.13, "C26–C28": 1.43, "Ru1–C30": 2.15, "C28–C30": 1.44, "C30–C32": 1.52, "C32–C35": 1.54, "Ru1–C38": 2.15, "C26–C38": 1.43, "C35–C38": 1.52}, "bader_charge_e": -0.22, "bader_charges_e": {"Ru1": 0.62, "C2": 0.03, "C6": -0.14, "C7": -0.15, "C9": -0.18, "C11": -0.08, "C12": -0.06, "C14": 0.02, "C18": 0.02, "C22": -0.18, "C24": -0.15, "C26": -0.1, "C28": -0.11, "C30": -0.1, "C32": 0.06, "C35": 0.06, "C38": -0.1}, "work_function_eV": {"clean": 5.29, "with_it": 4.03}, "d_band_centre_of_the_bonded_atoms_when_clean_eV": -1.46, "largest_move_of_a_slab_atom_Å": 0.08, "wavenumbers_cm-1": "831i 35 40 45 56 72 86 101 128 149 152 154 187 198 209 230 236 237 258 277 281 320 348 365 372 386 420 420 433 457 467 478 517 540 561 561 576 609 635 720 774 781 789 812 829 840 849 850 859 860 885 915 917 923 932 983 984 992 996 1005 1025 1027 1049 1057 1088 1095 1123 1124 1130 1159 1214 1218 1221 1238 1256 1269 1296 1309 1334 1336 1341 1359 1374 1381 1382 1388 1409 1411 1416 1416 1424 1428 1437 1443 1453 1833 2857 2895 2900 2906 2913 2920 2945 2962 2963 2969 2989 2995 2999 3004 3005 3020 3022 3062 3075 3082 3084", "structure_Å": "Ru1 0.00 0.00 4.04; C2 2.54 -1.54 2.84; H3 3.46 -1.02 2.53; H4 2.54 -1.62 3.94; H5 2.58 -2.56 2.43; C6 1.32 -0.80 2.32; C7 0.01 -1.44 2.27; H8 -0.04 -2.52 2.47; C9 -1.25 -0.71 2.24; H10 -2.14 -1.26 2.54; C11 -1.27 0.76 2.33; C12 -2.54 1.52 2.50; H13 -3.42 2.08 1.45; C14 -2.35 2.89 3.17; H15 -3.31 3.41 3.23; H16 -1.66 3.55 2.60; H17 -1.95 2.75 4.19; C18 -3.65 0.74 3.18; H19 -3.35 0.48 4.21; H20 -3.91 -0.19 2.65; H21 -4.57 1.34 3.22; C22 0.04 1.44 2.24; H23 0.11 2.48 2.54; C24 1.28 0.66 2.28; H25 2.21 1.21 2.47; C26 -0.27 1.00 5.90; H27 -0.77 1.97 5.96; C28 -1.01 -0.22 5.90; H29 -2.10 -0.24 5.97; C30 -0.21 -1.39 5.66; H31 -0.76 -2.32 5.46; C32 1.12 -1.56 6.37; H33 0.94 -1.90 7.41; H34 1.69 -2.38 5.89; C35 1.92 -0.25 6.35; H36 2.88 -0.38 5.82; H37 2.18 0.08 7.37; C38 1.13 0.85 5.66; H39 1.69 1.77 5.45; Ru(s) 1.47 -0.83 0.04; Ru(s) -1.28 -0.87 0.02; Ru(s) -2.62 1.53 0.08; Ru(s) 0.12 1.55 0.01"}}, "notes": ["Ru(cymene)(chd)* is taken as it lands from the gas, with no full bond from its Ru to the slab. A form with one may be much lower, and may be the one in which it lands on another face.", "Whatever has over nine atoms other than H is in a wider cell than the rest. Each energy is taken against its own cell's clean slab.", "In RPBE the reactant lies above the free molecule at this structure, so that method's rates here mean little."], "doubts": ["Some of these results are doubtful; see the notes after them."], "notes_on_the_results": {"doubts": ["Ru(cyclo[C(C(CH3)2)CHCHC(CH3)CHCH])(chd)* has a ring that lies on the slab, and holds its Ru by only one carbon, so it's well on the way to splitting."]}, "run_times": ["a search for a fragment's poses with the learned potential PET-MAD (139 atoms): 688 s on 16 vCPUs (AMD EPYC).", "a search for a step's saddles with the learned potential PET-MAD (139 atoms): 743 s on 16 vCPUs (AMD EPYC).", "rev-vdW-DF2 search for a saddle and its ends in our DFT code, with the learned potential PET-MAD choosing the steps (139 atoms): 1,861 s on 16 vCPUs (AMD EPYC).", "rev-vdW-DF2 relaxation of a slab in our DFT code (100 atoms): 82 s on 16 vCPUs (AMD EPYC).", "rev-vdW-DF2 single point on a slab in our DFT code, with a search for lower electronic states, 3 runs (100 to 139 atoms): 43 to 1,086 s each on 16 vCPUs (AMD EPYC).", "r²SCAN+rVV10 single point on a slab in our DFT code, with a search for lower electronic states, 2 runs (100 to 139 atoms): 330 to 584 s each on 16 vCPUs (AMD EPYC).", "optB88-vdW single point on a slab in our DFT code, with a search for lower electronic states, 2 runs (100 to 139 atoms): 94 to 216 s each on 16 vCPUs (AMD EPYC).", "RPBE single point on a slab in our DFT code, with a search for lower electronic states, 2 runs (100 to 139 atoms): 73 to 157 s each on 16 vCPUs (AMD EPYC).", "searches for saddles and their ends with a learned potential, and not DFT (139 atoms): 19 s on one shared H100.", "rev-vdW-DF2 force constants of an adsorbate by finite differences in our DFT code, 7 runs (139 atoms): 1,550 to 1,992 s each on 16 vCPUs (AMD EPYC)."]}